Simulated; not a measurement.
{"formula": "CoMnCr2O6", "space_group": "R3", "property": "surface energy and band edges", "of": {"face": "(1 0 -1 4)", "terminations": ["O, with O at 0.72 Å, O at 0.81 Å and 2 Cr at 0.99 Å beneath it as cut", "O, with 2 O at 0.73 Å beneath it as cut"]}, "method": {"name": "r²SCAN+U (U = 2.3 eV on Co, 1.7 eV on Mn and 1 eV on Cr) on a slab, with HSE06 for the band edges that are marked so", "program": "dft", "known_error": "We haven't tested such a face's values against measurement."}, "notes": ["The slab was started in the crystal's magnetic order, and no other was tried at the face.", "The moments are sizes, for each element's outermost atoms, however deep those lie. Each is within a sphere whose radius is about 0.4 of its atom's shortest bond, so a change in that bond at the face changes the value by that alone.", "The cut parts a slightly buckled plane of atoms, and a face that ends in the whole plane can have very different values.", "The cut breaks 11.0 Cr–O (1.97 to 2.02 Å), 8.2 Co–O (1.99 to 2.21 Å) and 2.7 Mn–O (1.94 Å) bonds per nm², for the two new faces together.", "The slab's two sides differ, so its energy and stress are their means, and any pair of numbers is in the order of the terminations.", "The slab is bare and stoichiometric. A learned potential (PET-OMat) chose its cut and starting positions, from which r²SCAN+U relaxed it, with its middle held. A reconstruction may have been missed.", "The remaining notes are on the crystal's structure and ground state.", "In our tests on oxides, the gap in r²SCAN with a U missed measured ones by 0.5 eV on average, and was about as often too wide as too narrow.", "r²SCAN+U can choose the wrong magnetic order, or give one to a crystal that really has none."], "caution": "Some of these results are doubtful; see the notes after them.", "values": {"mean_surface_energy_J_per_m2": 1.62, "ionisation_energy_eV": null, "electron_affinity_eV": null, "mean_tensile_surface_stress_averaged_over_directions_N_per_m": 2.1, "outer_atoms_move_out_from_slab_middle_A": [{"O": -0.09}, {"O": -0.12}], "moment_within_spheres_of_topmost_atoms_μB": [{"Cr": 2.36, "Co": 2.43, "Mn": 2.56}, {"Cr": {"least": 1.67, "greatest": 2.34}, "Co": 2.48, "Mn": 3.35}], "their_moment_within_spheres_in_the_crystal_μB": [{"Cr": 2.42, "Co": 2.53, "Mn": 2.75}, {"Cr": 2.42, "Co": 2.53, "Mn": 2.75}]}, "structure": {"cell": {"a": 4.991, "c": 13.526}, "sites": [["Co", "3a", 0, 0, 0], ["Mn", "3a", 0, 0, 0.486], ["Cr", "3a", 0, 0, 0.2886], ["Cr", "3a", 0, 0, 0.7948], ["O", "9b", 0.0157, 0.3003, 0.3919], ["O", "9b", 0.021, 0.6742, 0.5528]], "relaxed_in": "r²SCAN+U (U = 2.3 eV on Co, 1.7 eV on Mn and 1 eV on Cr)", "starting_structure": "a calculated one from the Alexandria database", "slab": {"atoms": 60, "thickness_A": 16.0, "surface_cell": {"a": 4.99, "b": 7.32, "gamma": 90.0}}}, "ground_state": {"method": "r²SCAN+U", "program": "dft", "energy_above_hull_meV_per_atom": 27, "magnetic_order": "ferrimagnetic"}, "notes_on_the_results": {"notes": ["Once relaxed, the slab seems to have an electric field inside, which tilts its levels from one face to the other. So its levels are unreliable, and aren't given as values.", "In the slab's middle, the orbitals that have a U started from the crystal's own filling. Near its faces they went on from a thinner slab's, which had started from that too. The free atoms were slightly shaken. Some or all of the outer Co, Cr and Mn ions ended in another filling than the crystal's. The outer ions' other fillings weren't searched, and one may lie lower.", "Another cut of this face, which the learned potential puts about as low or lower, wasn't calculated to the end or failed a check."]}, "run_times": {"this_property": ["The learned potential PET-OMat, first guess at the structure, which DFT may not use (10 atoms): 9 s on 4 vCPUs (AMD EPYC).", "The learned potential PET-OMat, screening and relaxations of candidate slabs, 3 runs (at most 96 atoms): from 99 s (1 face) to 4.0 min (14 faces) on 16 vCPUs (AMD EPYC), summing to 7.7 min.", "r²SCAN+U single point, with its SCF unconverged (50 atoms, 25 k-points, spin-polarised, cell with vacuum): 47 min on 16 vCPUs (Intel Xeon).", "r²SCAN+U single point, unfinished (50 atoms, 25 k-points, spin-polarised, cell with vacuum): 5.0 h on 32 vCPUs (Intel Xeon).", "r²SCAN+U single point, 15 runs (spin-polarised): from 20 s (20 atoms, 90 k-points) to 27 min (60 atoms, 88 k-points, cell with vacuum) on 16 vCPUs, summing to 75 min.", "r²SCAN+U single point, 4 runs (10 atoms, spin-polarised): from 45 s (150 k-points) to 1.9 min (312 k-points) on 4 vCPUs (Intel Xeon), summing to 5.6 min.", "r²SCAN+U single point (120 atoms, 48 k-points, spin-polarised, cell with vacuum): 37 min on 32 vCPUs (Intel Xeon).", "r²SCAN+U relaxation in a fixed cell, 9 runs (spin-polarised): from 10 s (10 atoms, 150 k-points, 5 steps) to 9.6 min (50 atoms, 56 k-points, cell with vacuum, 5 steps) on 16 vCPUs, summing to 25 min.", "r²SCAN+U single point with band energies, 2 runs (spin-polarised, cell with vacuum): 4.9 min (60 atoms, 24 k-points, bands at 29 k-points) and 13 min (50 atoms, 121 k-points, bands at 38 k-points) on 16 vCPUs (Intel Xeon).", "r²SCAN+U single point with band energies (10 atoms, 81 k-points, bands at 1 k-point, spin-polarised): 15 s on 4 vCPUs (Intel Xeon).", "HSE06 single point with band energies (10 atoms, 81 k-points, bands at 3 k-points, spin-polarised): 18 s on 16 vCPUs (AMD EPYC).", "HSE06 single point, with its SCF unconverged (30 atoms, 20 k-points, spin-polarised, cell with vacuum): 10 min on 16 vCPUs (Intel Xeon).", "HSE06 single point, 2 runs (spin-polarised, cell with vacuum): 70 min (30 atoms, 20 k-points) and 72 min (40 atoms, 12 k-points) on 16 vCPUs (Intel Xeon).", "Together these used 267 vCPU-hours.", "These runs were for 4 cuts of its faces together."]}}